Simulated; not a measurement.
{"formula": "Sr3AsBrCl2", "space_group": "P4/mmm", "property": "Bader charges", "method": {"name": "r²SCAN+rVV10, with Bader's analysis of the density", "program": "our DFT code", "known_error": "In our tests on over 100 crystals, our DFT code's and VASP's mean charges of an element differed by 0.01 e in the median, and by about 0.3 e at most, in perchlorates, where our DFT code's match a calculation with all the electrons."}, "notes": ["A Bader charge is not an oxidation state: in a salt it's usually smaller, and in an alloy it also counts how the atoms share the space.", "Our own script averages the atoms' charges, and gives any maximum of the density on a bond between two like atoms of a non-metal or metalloid to those atoms.", "The remaining notes are on the crystal's structure and ground state.", "The gap in r²SCAN+rVV10 is typically 20 to 30% too narrow, by our tests."], "values": {"mean_charges_e": {"Sr": 1.52, "As": -2.02, "Br": -0.83, "Cl": -0.86}, "mean_basin_volumes_Å3": {"Sr": 19.8, "As": 46.0, "Br": 42.6, "Cl": 37.8}}, "structure": {"cell": {"a": 6.149, "c": 6.033}, "sites": [["Sr", "1a", 0, 0, 0], ["Sr", "2e", 0, 0.5, 0.5], ["As", "1b", 0, 0, 0.5], ["Br", "1d", 0.5, 0.5, 0.5], ["Cl", "2f", 0, 0.5, 0]], "relaxed_in": "r²SCAN+rVV10", "starting_structure": "a calculated one from the Open Quantum Materials Database"}, "ground_state": {"method": "r²SCAN+rVV10", "program": "our DFT code", "energy_above_hull_meV_per_atom": 22, "magnetic_order": "none"}, "run_times": {"this_property": ["Our DFT code, r²SCAN+rVV10 single point with Bader charges (7 atoms, 180 k-points): 18 s on 4 vCPUs (Intel Xeon)."]}}